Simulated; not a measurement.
{"formula": "ZnIn2S4", "space_group": "R3m", "property": "refractive index and optical absorption", "method": {"name": "r²SCAN+rVV10 by independent particles, moved to HSE06's gap, without excitons, local fields, phonons or spin–orbit coupling", "program": "dft", "known_error": "In our tests on 54 crystals with direct gaps over 1.2 eV, it missed the refractive index measured below the gap by 3% on average, while Abbe numbers were about a quarter too high, and absorption near the edge was often only half the measured."}, "notes": ["Local fields would lower the index and the absorption most for light polarised perpendicular to its layers. In our tests on four layered semiconductors, that index less the one within the layers was 0.2 to 0.6 too high, so a large birefringence may be half the real one, and a small one many times too small or of the wrong sign.", "The onsets share the error of HSE06's gap. In our tests on 150 semiconductors to which it gave 1 to 4 eV, HSE06 missed the measured gap by 0.3 eV on average, and was up to about 1 eV too narrow in ionic ones.", "The remaining notes are on the crystal's structure and ground state.", "A real form can lie above another if it is made at high pressure or temperature. DFT can also misrank two forms, as r²SCAN puts rutile above anatase, and hcp Co above bcc."], "caution": "Some of these results are doubtful; see the notes after them.", "values": {"refractive_index_at_long_wavelengths": 2.57, "electronic_permittivity": 6.6, "refractive_index_at_589_nm": 2.8, "refractive_index_at_589_nm_by_polarisation": {"across c": 2.65, "along c": 3.09}, "birefringence_at_long_wavelengths": 0.182, "birefringence_at_589_nm": 0.437, "abbe_number": null, "onset_of_direct_absorption_at_1_per_μm_eV": 1.71, "onset_above_band_gap_eV": 0.61, "onset_of_direct_absorption_at_10_per_μm_eV": 2.64, "direct_absorption_at_589_nm_per_μm": 3.5, "efficiency_of_an_ideal_solar_cell_0.5_μm_thick_by_direct_absorption_percent": 24.6}, "measured": ["The measured optical gap is 2.99 eV, from a fit that assumes a direct allowed transition, at 91 K, by optical absorption, on a single crystal, taken here to be of the form with space group R3m (Shionoya and Ebina, Journal of the Physical Society of Japan, 1964).", "A measured optical gap includes the effect of vibrations, which usually narrow it, by as much as 1 eV in the widest gaps. The exciton's binding lowers it too, and only some calculations include that. It can lie above a calculated one where the gap is indirect or forbidden, or where it is read from a Tauc plot, which depends on the kind of transition that is assumed.", "Measured on ZnIn2S4 (layered): electronic permittivity 6 (in the basal plane, 300 K, infrared).", "Measured on ZnIn2S4 (phase not stated): electronic permittivity 6 (in the basal plane, 300 K, uniaxial (non-spinel) modification, infrared).", "Measured: refractive index 2.5 (single crystal, at 480 nm, interference fringes at 10 micrometre wavelength)."], "structure": {"cell": {"a": 3.875, "c": 36.669}, "sites": [["Zn", "3a", 0, 0, 0], ["In", "3a", 0, 0, 0.2292], ["In", "3a", 0, 0, 0.4542], ["S", "3a", 0, 0, 0.092], ["S", "3a", 0, 0, 0.3473], ["S", "3a", 0, 0, 0.5207], ["S", "3a", 0, 0, 0.9299]], "relaxed_in": "r²SCAN+rVV10", "starting_structure": "a measured one from the Crystallography Open Database"}, "ground_state": {"method": "r²SCAN+rVV10", "program": "dft", "energy_above_hull_meV_per_atom": 79, "magnetic_order": "none"}, "notes_on_the_results": {"notes": ["Every transition is moved up by 0.54 eV, which makes the least direct gap 1.10 eV, as in HSE06. That is also its band gap.", "The transition across r²SCAN+rVV10's least direct gap, at Γ, is weak: its Kane energy 2|p|²/m is 0.83 eV, as a mean over polarisations (1.2 across c and 0.00 along c). That is summed over the 2 transitions within about 0.03 eV of the lowest. The first transition at that point whose mean Kane energy is 1 eV or more lies 0.63 eV higher.", "Direct absorption that is under 1 per μm, but can still matter in a thick piece, begins at the least direct gap of 1.10 eV.", "Some polarisation reaches 1 per μm at 1.16 eV, and at 1.73 eV all of them do, a spread of 0.56 eV. By axis, it is first reached at 1.16 eV across c and 1.73 eV along c. In between, the strongest absorption falls back to 1.1 per μm, at 1.72 eV.", "Up to 8 eV, the mean ε₂, smoothed, has peaks of 3.8 at 3.0 eV, 5.3 at 4.5 eV, 9.7 at 5.7 eV and 9.5 at 7.2 eV.", "Light of 589 nm lies above the direct gap, so the index there is the real part of a complex one, which we haven't tested and which can change fast with the wavelength. The mean index rises by 0.1215 from 656 to 486 nm, for an Abbe number of 14.8, which doesn't count, since the crystal absorbs at or near those wavelengths.", "Sunlight (AM1.5G) offers 44.2 mA/cm² above the band gap of 1.10 eV, of which a film 500 nm thick on a mirror, with no reflection at its front, absorbs 33.3. With only the radiative loss of a perfect absorber with that gap, a film's efficiency would be 24.6%.", "The remaining notes are on the crystal's structure and ground state.", "The crystal lies 79 meV per atom above another structure of this formula, one from the Materials Project in space group Fd-3m.", "At its size, the gap in r²SCAN+rVV10 is typically 20 to 40% too narrow, by our tests, and can be under half the real one."]}, "run_times": {"this_property": ["HSE06 single point (7 atoms, 98 k-points): 12 s on 16 vCPUs (AMD EPYC).", "r²SCAN+rVV10 single point with independent-particle optics, 2 runs (7 atoms, 256 k-points): 23 s (1 k-point for the optics, 11 empty bands) and 13 min (31 empty bands) on 4 vCPUs (AMD EPYC).", "Together these used 58 vCPU-minutes."]}}